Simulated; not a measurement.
{"formula": "SrSnO3", "space_group": "Pnma", "property": "doping limits", "method": {"name": "r²SCAN supercells of the charged native defects, at one k-point, corrected for their size, and set against HSE06's band edges", "program": "VASP 6.6.1, with our DFT code for the band edges and the permittivity, and pydefect 0.10.1 for the correction", "known_error": "Where two crystals' limits differed by 0.75 eV or more, the one with the lower value had reached the higher measured carrier density in 26 of 26 p-type pairs, mostly against three oxides, and 36 of 47 n-type ones, and in wide gaps the limits can be too hopeful by 0.7 eV or more."}, "notes": ["The limits are from vacancies of Sr, Sn and O; interstitial Sr, Sn and O; the antisites O on Sr, O on Sn, Sr on O, Sn on O, Sn on Sr and Sr on Sn. Net charges are in brackets, with any spin. With its electrons paired, each is taken at its usual charges, or, if it has none, at growing charges of both signs, up to one that is too great for it, and beyond 4 only as far as its ions' full charges lead. Unpaired electrons are tried where one of those states has a level for them. A listed state needn't be the defect's stable one anywhere in the gap, and at a high charge may include carriers that the host traps beside it. The supercell has 80 atoms, and its images lie 11.4 Å apart. There, at one mean-value k-point, away from Γ, VASP relaxed 84 defect structures with PBEsol, and then, with r²SCAN, each defect's best at each charge that it held. A relaxation stops, often at its first step in the second functional, once it is predicted to gain under 4 meV more in the first or 8 meV in the second, and that gain is counted. One that runs out of steps may have up to 50 meV left. The size correction (after Kumagai and Oba) uses a static permittivity of 14.5 to 17.0 by axis.", "A limit is the Fermi level at which the first of these native defects costs nothing, and says nothing of whether a dopant dissolves or is shallow.", "The remaining notes are on the crystal's structure and ground state.", "The gap in r²SCAN is typically 20 to 30% too narrow, by our tests."], "caution": "Some of these results are doubtful; see the notes after them.", "structure": {"cell": {"a": 5.73, "b": 8.087, "c": 5.721}, "sites": [["Sr", "4c", 0.0268, 0.25, 0.4944], ["Sn", "4a", 0, 0, 0], ["O", "4c", 0.4865, 0.25, 0.5673], ["O", "8d", 0.2178, 0.5354, 0.7174]], "relaxed_in": "r²SCAN", "starting_structure": "a measured one from the Crystallography Open Database"}, "values": {"host_band_gap_eV": 3.53, "p_type_limit_above_valence_band_eV": 0.82, "n_type_limit_below_conduction_band_eV": -1.03, "growth_for_these_limits": "the best for each doping"}, "ground_state": {"method": "r²SCAN", "program": "our DFT code", "energy_above_hull_meV_per_atom": 0, "magnetic_order": "none"}, "notes_on_the_results": {"notes": ["Aligned by the mean electrostatic potential, HSE06's valence-band top lies 0.82 eV below r²SCAN's, and its conduction-band bottom 0.07 eV above r²SCAN's, whose gap is 2.65 eV with the supercell's settings. These values leave out spin–orbit coupling, which hardly changes the ground state's gap. The chemical potentials are bounded by the crystal's competing phases, calculated in our DFT code with r²SCAN at 0 K, and by O₂ at 1000 K and 1 bar, with free energies from CODATA and the NIST-JANAF tables. Any lower form of its own formula is ignored.", "p-type limit: 0.82 eV, counted from the valence-band top into the gap. With the Fermi level there, the O vacancy (2+) costs nothing. This is in the growth that favours p-type doping most, with chemical potentials, counted from the elements at 0 K, of −4.97 eV for Sr, −4.14 eV for Sn and −1.10 eV for O, in equilibrium with O₂ gas at 1000 K and 1 bar and solid Sr₃Sn₂O₇ from the Materials Project.", "In that growth, with the Fermi level at the valence-band top, the formation energies, in the order in which the donors would pin it, are −1.64 eV for the O vacancy (2+), −0.42 eV for Sn on Sr (2+), 0.66 eV for interstitial Sn (4+), 1.35 eV for Sn on O (6+), 1.12 eV for Sr on O (4+), 2.07 eV for Sn on O (5+, spin 1/2), 2.48 eV for Sn on O (4+), 0.86 eV for the O vacancy (+, spin 1/2), 3.02 eV for interstitial Sn (3+, spin 1/2), 2.10 eV for interstitial Sr (2+), 3.36 eV for Sr on O (3+, spin 1/2), 5.31 eV for Sn on O (3+, spin 1/2), 2.27 eV for Sn on Sr (+, spin 1/2), 5.03 eV for interstitial Sn (2+), 5.62 eV for Sr on O (2+), 6.23 eV for O on Sn (2+, spin 2), 7.73 eV for Sn on O (2+) and 7.17 eV for O on Sn (+, spin 1/2). For a lower form of Sn on O (6+) there is only a rough estimate from PBEsol, by which it would pin the Fermi level later. Around the O vacancy (2+), its 2 nearest Sn (at first 2.06 Å away) move about 0.2 Å outwards.", "n-type limit: −1.03 eV, counted from the conduction-band bottom into the gap, and so inside the band. Only with the Fermi level there would the Sn vacancy (4−) and Sr on Sn (2−) cost nothing. This is in the growth that favours n-type doping most, with chemical potentials, counted from the elements at 0 K, of −2.90 eV for Sr, 0.00 eV for Sn and −3.17 eV for O, in equilibrium with elemental Sn and solid Sr₃Sn₂O₇ from the Materials Project.", "In that growth, with the Fermi level at the conduction-band bottom, the formation energies, in the order in which the acceptors would pin it, are 4.14 eV for the Sn vacancy (4−), 2.07 eV for Sr on Sn (2−), 2.31 eV for the Sr vacancy (2−), 9.52 eV for O on Sn (6−), 7.47 eV for O on Sr (4−), 5.76 eV for the Sn vacancy (3−, spin 1/2), 4.20 eV for interstitial O (2−), 9.33 eV for O on Sn (4−), 7.44 eV for O on Sr (3−, spin 1/2), 9.61 eV for O on Sn (3−, spin 1/2), 7.20 eV for O on Sr (2−), 4.25 eV for Sr on Sn (−, spin 1/2), 4.82 eV for interstitial O (−, spin 1/2), 10.81 eV for O on Sn (2−), 8.78 eV for O on Sr (−, spin 1/2) and 12.64 eV for O on Sn (−, spin 1/2). Where a defect costs more at a greater charge, by these energies it never takes that charge with the Fermi level in the gap. For O on Sn (5−) there is only a rough estimate from PBEsol, by which it would pin the Fermi level later. Around the Sn vacancy (4−), its 6 nearest O (at first 2.06 Å away) move about 0.15 Å outwards.", "HSE06 often falls short in a gap this wide. DD-RSH-CAM, a hybrid whose exact exchange follows the crystal's screening in r²SCAN, puts the band edges 4.9 eV apart, by our DFT code and without spin–orbit coupling. In oxides that is often 0.5 eV or more too wide. With its edges in place of HSE06's, the same defects would give a p-type limit of 1.81 eV and an n-type limit of −0.71 eV. In our tests on four oxides and nitrides, published n-type limits lay within about 0.2 eV of DD-RSH-CAM's, and three p-type ones between the two hybrids'.", "O on Sr (2+), O on Sr (+), O on Sn (4+), O on Sn (3+) and the Sr vacancy (−) are left out, since each doesn't hold that charge here, and takes electrons from the valence band or from distant atoms. Sr on O (2−), Sr on O (−), Sn on O (2−) and Sn on O (−) are left out, since each doesn't hold that charge here, and gives electrons to the conduction band or to distant atoms. Whether a defect holds a charge was tested only in PBEsol or r²SCAN, so a state that is left out might be held with the Fermi level between r²SCAN's band edge and HSE06's. The n-type limit lies beyond r²SCAN's own band edge, so such a state could pin the Fermi level sooner. Far inside a band, a charge state that wasn't calculated can form first. So may one that the defect doesn't hold at the band's edge. Such a limit can therefore be too hopeful, by up to about 1 eV."]}, "run_times": {"this_property": ["Our DFT code, r²SCAN single point (20 atoms, 36 k-points): 25 s on 4 vCPUs (Intel Xeon Platinum 8259CL).", "Our DFT code, HSE06 single point (20 atoms, 32 k-points): 49 s on 16 vCPUs (AMD EPYC).", "Our DFT code, r²SCAN single point with band energies (20 atoms, 64 k-points, bands at 4 k-points): 11 s on 16 vCPUs (AMD EPYC).", "Our DFT code, r²SCAN DFPT Γ-point phonons, permittivity and Born charges with their ground state (20 atoms, 72 k-points, further k-points of its own for the field's response): 73 s on 16 vCPUs (Intel Xeon).", "pydefect, finite-size charge corrections, 122 runs: 2 to 7 s each on 4 vCPUs, summing to 6.7 min.", "Our DFT code, r²SCAN DFPT permittivity and Born charges with their ground state (20 atoms, 72 k-points, further k-points of its own for the field's response): 45 s on 16 vCPUs (Intel Xeon).", "Our DFT code, RPA@r²SCAN dielectric matrix at one q-point with its ground state (20 atoms, 2 k-points, 1,106 empty bands, 150 eV screening cutoff): 18 s on 16 vCPUs (AMD EPYC).", "Our DFT code, DD-RSH-CAM single point (20 atoms, 32 k-points): 34 s on 16 vCPUs (AMD EPYC).", "Its runs, timed or not, include those on the perfect crystal, and any on an element, but not those behind its hull of competing phases."]}}